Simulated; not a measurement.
{"property": "adsorption energy", "adsorbate": "PH3", "adsorbate_name": "phosphine", "adsorbate_formula": "H3P", "surface": "Ru(0001), with a full layer of H in fcc hollows", "series": ["Adsorption of the hydrides of Si, P, S and Cl on Ru(0001), with a full layer of H in fcc hollows, changing the element", "Adsorption of the hydrides of group 15 on Ru(0001), with a full layer of H in fcc hollows, changing the element", "Adsorption of the compounds MH3 on Ru(0001), with a full layer of H in fcc hollows, changing the central atom M", "Adsorption of PH3 on Ru(0001), changing how the surface is ended"], "definition": "The energy of the slab with one adsorbate, less those of the relaxed clean slab and the free adsorbate, so that a negative one means binding. It has no zero-point, thermal or spin–orbit term.", "method": "Plane-wave PAW DFT, with a dipole correction and Gaussian smearing of 0.2 eV, extrapolated to none. r²SCAN+rVV10 relaxed the slabs at a cutoff of 570 eV with a shifted 2×2 mesh, and their energies are single points with a shifted 3×3 mesh. rev-vdW-DF2, vdW-DF2 and RPBE each relaxed the lowest structure and its references again, with no search of its own (so a looser form may be lower in it) and with the slab scaled to its own lattice, at 510 eV (570 for vdW-DF2). The free adsorbate is in a box, at Γ with 0.01 eV of smearing. The DFT code's cutoffs are the middle of a smooth edge, and its single points have its search for lower electronic states. The slab's runs have no spin.", "slab": "The slab was cut from the bulk crystal, with 4 atomic layers. The lowest 2 are held at the bulk's places. Its cell has 64 Ru and 16 H, and one adsorbate on one side, which is 0.99 per nm².", "search": "The learned potential PET-MAD with D3 and another learned potential proposed poses from 208 starts and 48 further moves. DFT took a few steps in 10 trials, and went on to relax 3. The search was for the whole molecule, and didn't look for its reactions, whose products may lie much lower. Starts were put in contact, so a barrier may lie between the gas and a structure here.", "known_errors": "This sort of face wasn't checked against measurements. On others r²SCAN+rVV10 mostly bound small adsorbates too strongly, with mean errors of 23% for atoms, radicals and CO on bare metals, 31% for other molecules there and 41% on bare conducting compounds. Against the RPA on its own structures, on Cu, Ru, Mo and TiN, r²SCAN+rVV10 bound molecules more strongly by 0.42 eV on average (44%, in 38 cases), and atoms and radicals by 0.45 eV (12%, in 17). rev-vdW-DF2 did so by 21% and 13%. In 70 random cases, two searches that were at least as thorough as this one differed by over 0.05 eV in five (by up to 1.2 eV, or about 50%), and in a sixth only one of them found a minimum with the molecule whole. So a lower structure is missed in a few per cent or more. In 25 cases, 1.3 to 2 times the area moved the energy by 0.02 eV on average (1%), and 0.19 at most. On ten metallic faces two more held layers moved CO's and O's energies by 0.06 eV on average (2%), and by 0.13 at most.", "adsorption_energy_eV": {"r²SCAN+rVV10": -0.64, "rev-vdW-DF2": -0.52, "vdW-DF2": -0.2, "RPBE": -0.02}, "agreement": "The 4 functionals agree on the sign. They span 0.62 eV, or 97% of r²SCAN+rVV10's value.", "in_r²SCAN+rVV10": {"geometry": {"about": "A bond here is a distance within 0.4 Å of the sum of two covalent radii, or 0.3 Å with H.", "binding": "Its P is bonded to 1 Ru of the surface.", "bonds_to_the_surface": {"adsorbate P (which had bonds to 3 H) to surface Ru (which had 3 H among its neighbours)": {"ang": [2.29], "bond_index_ICOBI": [0.59]}}, "height_of_its_lowest_P_over_the_outermost_Ru_ang": 2.59, "its_most_changed_bonds_free_and_adsorbed_ang": {"P–H": [[1.419, 1.411], [1.419, 1.411], [1.419, 1.411]]}, "angles_free_and_adsorbed_deg": {"at its bonded P": [[92.8, 92.8, 92.8], [99.7, 99.7, 99.8]]}, "largest_move_in_the_slab_but_for_H_ang": {"Ru": 0.31}, "shortest_distance_to_its_periodic_images_ang": 8.63}, "parts_of_the_energy_eV": {"straining_the_slab": 0.52, "straining_the_adsorbate": 0.09, "joining_the_two_in_those_shapes": -1.25}, "rVV10's_term_within_the_whole_eV": -0.23, "bader_charges_e": {"net_on_the_adsorbate's_atoms": 0.29, "at_its_closest_bonds_before_and_after": {"adsorbate P (which had bonds to 3 H)": [1.52, 1.83], "surface Ru (which had 3 H among its neighbours)": [0.21, 0.21]}}, "dipole_of_the_free_adsorbate_debye": 0.64, "work_function_clean_and_covered_eV": [5.08, 4.23], "d_band_centre_of_the_clean_site_from_the_fermi_level_eV": {"Ru": -1.82}, "vibrations": {"about": "Harmonic and unscaled. The slab is fixed but for atoms bonded to the adsorbate (unless 6.5 or more times as heavy as their partner), so some modes are partly the slab's. The zero-point change is with all of it fixed. The adsorbed list has only modes with over 12% of their kinetic energy on the adsorbate. Modes against the surface are rough, and those under 100 cm⁻¹ aren't listed.", "free_per_cm": [2404, 2403, 2392, 1132, 1132, 1000], "adsorbed_per_cm": [2426, 2426, 2413, 1106, 1105, 1020, 596, 595, 310, 161, 102, 102], "change_of_zero_point_energy_on_adsorption_eV": 0.12}, "other_relaxed_structures": [{"binding": "Its P is bonded to 1 Ru of the surface. Within the slab 2 Ru–H bonds opened.", "closest_bonds": ["adsorbate P (which had bonds to 3 H) to surface Ru (which had 3 H among its neighbours), 2.32 Å"], "energy_from_the_same_zero_eV": -0.51}, {"binding": "No atom of it is within bonding distance of the surface, and it has no ordinary hydrogen bond.", "energy_from_the_same_zero_eV": -0.22}], "structure": {"about": "In Å, from the slab's nearest atom, with z along the outward normal.", "cell_ang": [[10.788, 0.0, 0.0], [-5.394, 9.343, 0.0], [0.0, 0.0, 24.0]], "adsorbate": ["P -0.01 0.01 2.29", "H -1.09 0.63 2.95", "H -0.01 -1.24 2.96", "H 1.07 0.63 2.96"], "nearest_atoms_of_the_slab": ["Ru 0.00 0.00 0.00", "H 0.00 1.70 0.71", "H 1.46 -0.84 0.71", "H -1.47 -0.85 0.71", "H -2.70 1.56 0.73", "H 2.69 1.56 0.73", "H 0.00 -3.11 0.73", "Ru -2.73 0.00 -0.32", "Ru -1.36 2.36 -0.32", "Ru 1.37 2.36 -0.31", "Ru -1.36 -2.36 -0.31", "Ru 1.36 -2.36 -0.32", "Ru 2.72 0.00 -0.32"]}}, "as_the_other_functionals_relaxed_it": {"rev-vdW-DF2": {"lattice_longer_by_percent": 0.5, "bond_from_its_P_to_Ru_ang": 2.33}, "vdW-DF2": {"lattice_longer_by_percent": 3.6, "bond_from_its_P_to_Ru_ang": 2.38}, "RPBE": {"lattice_longer_by_percent": 1.4, "bond_from_its_P_to_Ru_ang": 2.32}}, "orbital_levels_from_the_vacuum_eV": {"about": "An empty level within 1.2 eV of the vacuum is left out.", "r²SCAN+rVV10": {"free_adsorbate": {"highest_filled": -6.95}}}, "runs_below": "They are those on the slab with its adsorbate, and any that ran out of memory. The references' had like inputs, and are left out with their warnings. The first steps were stopped after six on purpose, which the DFT code can call a failure.", "run_times": ["relaxations with a learned potential, and not DFT (84 atoms): 14 s on one shared H100.", "search for poses with the learned potential PET-MAD-S 1.6.0 and D3 (84 atoms): 760 s on 16 vCPUs (Intel Xeon).", "r²SCAN+rVV10 first steps from several poses in the DFT code, 3 runs (84 atoms): 310 to 876 s each on 8 vCPUs (AMD EPYC).", "r²SCAN+rVV10 relaxation (84 atoms): 147 s on 8 vCPUs (AMD EPYC).", "r²SCAN+rVV10 forces at displaced structures, for vibrations, in the DFT code (84 atoms): 1,410 s on 8 vCPUs (AMD EPYC).", "r²SCAN+rVV10 single point, 3 runs (84 atoms): 240 to 455 s each on 8 vCPUs (AMD EPYC).", "rev-vdW-DF2 relaxation (84 atoms): 129 s on 8 vCPUs (AMD EPYC).", "rev-vdW-DF2 single point (84 atoms): 106 s on 8 vCPUs (Intel Xeon).", "vdW-DF2 relaxation (84 atoms): 143 s on 8 vCPUs (AMD EPYC).", "vdW-DF2 single point (84 atoms): 103 s on 8 vCPUs (AMD EPYC).", "RPBE relaxation (84 atoms): 57 s on 8 vCPUs (AMD EPYC).", "RPBE single point (84 atoms): 109 s on 8 vCPUs (Intel Xeon)."]}